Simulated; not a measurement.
{"formula": "La2Br5", "space_group": "P2_1/m", "property": "electric field gradients and quadrupole couplings", "method": {"name": "r²SCAN+rVV10", "program": "dft", "known_error": "In our tests on 74 crystals, none a known magnet or with a U, 83 quadrupole couplings lay typically 10% from the measured ones, but small ones can be far off, and in four salts with nearly degenerate d orbitals Fe's Mössbauer splittings were mostly 1.6 to 3 times too large."}, "notes": ["The gradients are for atoms at rest. Vzz is the tensor's principal value of largest size. A coupling is the size of eQVzz/h, for the isotope's tabulated quadrupole moment Q (Stone, IAEA, INDC(NDS)-0833, 2021). A site's number counts its element's sites in the structure's order.", "The gradients are those of the magnetic state, whose order, uneven filling of the orbitals or slight distortion can give a site a gradient or an asymmetry that the structure's symmetry forbids. Where it makes a site's atoms differ, the largest is given. An NQR line leaves out the hyperfine field of that order, which would split it.", "The remaining notes are on the crystal's structure and ground state.", "r²SCAN+rVV10 can choose the wrong magnetic order, or give one to a crystal that really has none."], "caution": "Some of these results are doubtful; see the notes after them.", "values": {"sites": {"La1": {"Vzz_1e21_V_per_m2": 5.17, "asymmetry": 0.53, "isotope": "139La", "quadrupole_coupling_size_MHz": 25.7, "highest_NQR_line_MHz": 5.35}, "La2": {"Vzz_1e21_V_per_m2": -1.47, "asymmetry": 0.17, "isotope": "139La", "quadrupole_coupling_size_MHz": 7.33, "highest_NQR_line_MHz": 1.57}, "Br1": {"Vzz_1e21_V_per_m2": 6.44, "asymmetry": 0.98, "isotope": "79Br", "quadrupole_coupling_size_MHz": 48.0, "highest_NQR_line_MHz": 27.6}, "Br2": {"Vzz_1e21_V_per_m2": -6.09, "asymmetry": 0.72, "Vzz_axis": "along a", "isotope": "79Br", "quadrupole_coupling_size_MHz": 45.5, "highest_NQR_line_MHz": 24.6}, "Br3": {"Vzz_1e21_V_per_m2": -2.69, "asymmetry": 0.3, "Vzz_axis": "at 21° to its shortest bond (to La)", "isotope": "79Br", "quadrupole_coupling_size_MHz": 20.1, "highest_NQR_line_MHz": 10.2}, "Br4": {"Vzz_1e21_V_per_m2": -13.5, "asymmetry": 0.76, "Vzz_axis": "at 90° to its shortest bond (to La)", "isotope": "79Br", "quadrupole_coupling_size_MHz": 100, "highest_NQR_line_MHz": 54.9}, "Br5": {"Vzz_1e21_V_per_m2": -2.79, "asymmetry": 0.4, "Vzz_axis": "at 30° to its shortest bond (to La)", "isotope": "79Br", "quadrupole_coupling_size_MHz": 20.8, "highest_NQR_line_MHz": 10.7}}}, "structure": {"cell": {"a": 7.822, "b": 4.267, "c": 13.434, "beta": 91.58}, "sites": [["La", "2e", 0.0703, 0.25, 0.3373], ["La", "2e", 0.5731, 0.25, 0.8404], ["Br", "2e", 0.1518, 0.25, 0.5685], ["Br", "2e", 0.3073, 0.25, 0.0104], ["Br", "2e", 0.6526, 0.25, 0.6194], ["Br", "2e", 0.6747, 0.25, 0.2308], ["Br", "2e", 0.9573, 0.25, 0.825]], "relaxed_in": "r²SCAN+rVV10", "starting_structure": "a measured one from the Crystallography Open Database"}, "ground_state": {"method": "r²SCAN+rVV10", "program": "dft", "energy_above_hull_meV_per_atom": 0, "magnetic_order": "antiferromagnetic", "kind_of_order_is_decided_in_this_method": false}, "notes_on_the_results": {"notes": ["By Löwdin's projections, Br1's p orbital along the axis of Vzz holds 1.74 electrons, and the two across it 1.81 each on average; Br2's p orbital along the axis of Vzz holds 1.83 electrons, and the two across it 1.77 each on average; Br4's p orbital along the axis of Vzz holds 1.89 electrons, and the two across it 1.76 each on average. These counts move charge from anions to cations, so they compare only between sites with like neighbours, and to about 0.03 electron. In our tests an imbalance of under 0.2 electron followed the gradient poorly.", "Where the asymmetry is near 1, Vzz's sign and axis say little.", "The remaining notes are on the crystal's structure and ground state.", "The magnetic order is undecided, since the lowest states are too close to rank with confidence.", "The gap depends on the order: in r²SCAN+rVV10 and on the same k-points, another state, with a net moment of 1.0 μB per formula unit, has a gap that is 0.21 eV narrower.", "Where a spin is spread over several atoms, as here, the gap in r²SCAN+rVV10 was typically about half of HSE06's in our tests."]}, "run_times": {"this_property": ["r²SCAN+rVV10 single point with electric field gradients (28 atoms, 48 k-points, spin-polarised): 1.7 min on 16 vCPUs (AMD EPYC).", "r²SCAN+rVV10 single point (28 atoms, 48 k-points, spin-polarised): 1.9 min on 16 vCPUs (AMD EPYC).", "Together these used 58 vCPU-minutes."]}}